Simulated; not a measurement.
{"material": "LaTe on AlGaN₂(0001)", "family": "contacts to nitride semiconductors", "design": {"semiconductor": "AlGaN2", "face": "(0001)", "contact": "LaTe"}, "name": "LaTe on AlGaN₂(0001)", "semiconductor": "AlGaN2", "semiconductor_face": "(0001)", "contact": "LaTe", "contact_structure": "relaxed from COD 4344351", "contact_space_group": "Fm-3m", "spin": "none, so any magnetic order is left out", "terminating_element": null, "segregated_element": null, "method": "Periodic cells of alternating semiconductor and contact, each with two interfaces and its own orientation of the contact, which takes the strain. The learned potential PET-MAD chose each cell's endings and arrangement. Our DFT code then relaxed all but the semiconductor's middle in r²SCAN (PAW, 480 eV). A barrier joins r²SCAN's Fermi level to the bulk's HSE06 band edges through the electrostatic potential in that middle, with spin–orbit coupling in the valence edge. It is the named face's, and the interface energy is the mean of that face's and the opposite one's. The interface energy is against the bulk semiconductor and the strained contact, whose strain energy is the learned potential's, at the chemical potentials given, which are in the middle of any range that is left free, and against the pure element for any added atoms. That with no reservoir has each cell at the potentials that favour it least, of those that the two crystals allow with the difference between the two mixed elements held as given. A relaxation has settled once its forces are under 0.12 eV/Å and the next step promises under 0.03 eV, or once they are under 0.35 eV/Å and two steps have gained under 0.03 eV.", "check_against_measurements": {"summary": "This method failed its comparison with measurements on such contacts. Against published electron barriers of 13 contacts on GaN and AlN, it was 1.16 eV off (root mean square), though studies of n-type and p-type layers differ by more than that among themselves. Within one study, the difference between two contacts was 1.00 eV off, which is worse than the 0.42 eV of predicting none. AlGaN₂, BN, most compounds and interface energies are unchecked. That comparison came before the search was made to favour stoichiometric faces, and a rerun of most of its cases was still worse than predicting none. The calculated gaps of GaN and AlN are 3.15 and 5.61 eV, against a measured 3.43 (Liu et al., MRS Proceedings) and 6.02 (Physical Review B 82, 075208, 2010). So these values are this method's, and aren't known to be a real contact's.", "properties": {}}, "notes": ["with one cell, the barrier is that of the arrangement found, and another search could give a different one", "across this face the ordered alloy is a stack of pure planes, and each face is tried with only three of its four endings, so which parent compound's layer the contact meets, and a surplus of up to a plane, needn't be a preference", "on this polar face the barrier is rough, as the potential's slope in the semiconductor's middle is followed in a straight line to the face", "every interface is clean and at 0 K; the search lets the outer 3 to 4 Å of each crystal mix, which for a reactive metal can take up most or all of the contact, as that may be only 11 Å thick", "the search is short and can miss the lowest arrangement, and the barriers have no image lowering or band bending", "the k-mesh is shifted to leave out the zone's centre, so states at a band's very edge aren't sampled; a negative barrier means that the Fermi level lies in the band, and its size is rough", "VASP supplied the band edges' small steps from the k-mesh to the true extrema, and the spin–orbit shift", "the two mixed elements' chemical potentials differ as the energies of formation of AlN and GaN do, or as nearly as the contact allows", "in choosing the cells, any more or less N than a stoichiometric face has was priced at whichever end of the semiconductor's range of chemical potentials favours it least", "AlGaN₂ is an ordered crystal, which stands for the alloy with equal parts", "the search could add or remove outer atoms, so the element that meets the contact needn't be the one that usually ends this face"], "caution": "Some of these results are doubtful; see the notes after them.", "electron_barrier_eV": 0.18, "hole_barrier_eV": 4.0, "hse06_band_gap_eV": 4.18, "interface_energy_J_per_m2": 0.74, "interface_energy_with_no_reservoir_J_per_m2": 1.74, "values_are": "means over the cells", "cells_without_a_result": 0, "barrier_standard_error_eV": 0.27, "barrier_standard_error_is": "from the 0.27 eV by which such a contact's cells usually scatter", "chemical_potentials_against_the_elements_eV": {"Al": -2.6, "Ga": -0.65, "N": -0.65, "La": -1.84, "Te": -1.84}, "cells": [{"contact_face": "(111)", "contact_strains_percent": [4.6, 4.6], "area_angstrom2": 60.0, "formula": "Al28Ga32La15N63Te12", "electron_barrier_eV": 0.18, "hole_barrier_eV": 4.0, "interface_energy_J_per_m2": 0.74, "rough_electron_barrier_at_the_opposite_face_eV": 2.41, "k_mesh": [4, 4, 1], "largest_force_eV_per_angstrom": 0.17, "relaxation_settled": true, "thickest_mixed_layer_angstrom": 1.0, "contact_atoms": 27, "contact_atoms_over_3.6_angstrom_from_the_semiconductors": 13, "structure_from_the_learned_potential": {"lattice_angstrom": [[-1.573, 8.172, 0.0], [-6.291, -5.448, 0.0], [-0.556, -0.913, 38.745]], "species": ["Te", "Te", "Te", "N", "La", "La", "La", "N", "N", "N", "N", "N", "N", "N", "Ga", "Ga", "Ga", "Ga", "Ga", "Ga", "Ga", "N", "N", "N", "N", "N", "N", "N", "Al", "Al", "Al", "Al", "Al", "Al", "Al", "N", "N", "N", "N", "N", "N", "N", "Ga", "Ga", "Ga", "Ga", "Ga", "Ga", "Ga", "N", "N", "N", "N", "N", "N", "N", "Al", "Al", "Al", "Al", "Al", "Al", "Al", "N", "N", "N", "N", "N", "N", "N", "Ga", "Ga", "Ga", "Ga", "Ga", "Ga", "Ga", "N", "N", "N", "N", "N", "N", "N", "Al", "Al", "Al", "Al", "Al", "Al", "Al", "N", "N", "N", "N", "N", "N", "N", "Ga", "Ga", "Ga", "Ga", "Ga", "Ga", "Ga", "Al", "Al", "N", "N", "N", "N", "N", "N", "N", "Al", "Al", "Al", "Al", "Al", "Ga", "Ga", "N", "N", "Ga", "Ga", "N", "N", "N", "La", "La", "N", "La", "Te", "Te", "Te", "La", "La", "La", "Te", "Te", "Te", "La", "La", "La", "Te", "Te", "Te", "La", "La", "La"], "cartesian_positions_angstrom": [[-5.596, 1.471, -14.552], [-2.222, -1.374, -14.542], [-6.359, -2.864, -14.562], [-3.154, 3.61, -13.453], [-5.417, 4.05, -12.428], [-2.365, 1.433, -12.421], [-1.636, 5.361, -12.424], [-1.577, 8.172, -10.728], [-4.716, 2.759, -10.537], [-1.61, 2.711, -10.543], [-3.116, 5.421, -10.542], [-6.367, -0.045, -10.56], [-4.646, -2.768, -10.565], [-3.147, 0.082, -10.559], [-4.72, -0.91, -10.014], [-6.265, -3.65, -9.943], [-6.324, 1.802, -9.942], [-1.569, -0.879, -9.941], [-4.664, 4.585, -9.717], [-1.563, 4.467, -9.711], [-3.215, 1.841, -9.717], [-6.295, -3.636, -7.94], [-6.293, 1.82, -7.94], [-1.568, -0.911, -7.94], [-4.718, -0.909, -7.954], [-1.574, 4.525, -7.817], [-4.706, 4.546, -7.82], [-3.157, 1.823, -7.82], [-1.573, 8.172, -7.357], [-4.739, -2.705, -7.342], [-6.264, 0.008, -7.341], [-3.152, -0.028, -7.342], [-3.135, 5.472, -7.284], [-1.558, 2.701, -7.285], [-4.745, 2.721, -7.286], [-4.727, -2.72, -5.439], [-6.285, 0.005, -5.439], [-3.146, -0.008, -5.44], [-4.728, 2.724, -5.407], [-0.001, 0.0, -5.45], [-1.569, 2.716, -5.406], [-3.142, 5.456, -5.406], [-6.285, -3.638, -4.76], [-1.565, 4.541, -4.762], [-4.719, -0.908, -4.765], [-6.301, 1.814, -4.76], [-1.571, -0.898, -4.76], [-3.15, 1.808, -4.763], [-4.724, 4.547, -4.762], [-6.291, -3.632, -2.798], [-1.573, 4.54, -2.798], [-4.718, -0.908, -2.798], [-6.291, 1.816, -2.798], [-1.573, -0.908, -2.798], [-3.145, 1.816, -2.798], [-4.718, 4.54, -2.798], [-4.718, -2.724, -2.226], [-6.291, 0.0, -2.226], [-3.145, 0.0, -2.226], [-4.718, 2.724, -2.226], [0.0, 0.0, -2.226], [-1.573, 2.724, -2.226], [-3.145, 5.448, -2.226], [-4.718, -2.724, -0.334], [-6.291, 0.0, -0.334], [-3.145, 0.0, -0.334], [-4.718, 2.724, -0.334], [0.0, 0.0, -0.334], [-1.573, 2.724, -0.334], [-3.145, 5.448, -0.334], [-6.291, -3.632, 0.334], [-1.573, 4.54, 0.334], [-4.718, -0.908, 0.334], [-6.291, 1.816, 0.334], [-1.573, -0.908, 0.334], [-3.145, 1.816, 0.334], [-4.718, 4.54, 0.334], [-6.291, -3.632, 2.3], [-1.573, 4.54, 2.3], [-4.718, -0.908, 2.3], [-6.291, 1.816, 2.3], [-1.573, -0.908, 2.3], [-3.145, 1.816, 2.3], [-4.718, 4.54, 2.3], [-4.718, -2.724, 2.872], [-6.291, 0.0, 2.872], [-3.145, 0.0, 2.872], [-4.718, 2.724, 2.872], [0.0, 0.0, 2.872], [-1.573, 2.724, 2.872], [-3.145, 5.448, 2.872], [-4.728, -2.744, 4.785], [-6.31, 0.01, 4.778], [-3.146, 0.001, 4.87], [-4.728, 2.745, 4.779], [0.013, 0.006, 4.781], [-1.552, 2.733, 4.778], [-3.149, 5.426, 4.777], [-6.298, -3.64, 5.454], [-1.579, 4.537, 5.434], [-4.772, -0.938, 5.354], [-6.281, 1.824, 5.411], [-1.518, -0.946, 5.372], [-3.143, 1.885, 5.368], [-4.724, 4.553, 5.451], [-6.284, -0.019, 7.907], [-3.14, 0.006, 7.396], [-4.728, -0.913, 7.382], [-1.562, -0.918, 7.381], [-3.149, 1.834, 7.374], [-6.28, 1.819, 7.405], [-6.305, -3.637, 7.46], [-4.715, 4.563, 7.45], [-1.575, 4.537, 7.425], [-4.692, 2.73, 7.974], [-0.017, -0.029, 7.977], [-4.728, -2.696, 7.982], [-3.126, 5.472, 8.025], [-1.609, 2.727, 8.014], [-1.58, 4.497, 10.662], [-6.205, 1.493, 10.047], [-1.517, 8.064, 9.88], [-4.734, 2.714, 9.872], [-4.764, 4.557, 10.236], [-6.306, -3.728, 10.189], [-4.767, -2.669, 9.903], [-3.156, 5.442, 9.903], [-1.593, 2.667, 9.893], [-3.262, 2.182, 11.709], [-2.68, 7.049, 11.744], [-3.176, -0.061, 12.424], [-5.11, -1.244, 11.856], [-6.129, 1.187, 13.642], [-0.612, 1.925, 13.569], [-4.341, 4.903, 13.522], [-3.156, -0.033, 14.834], [-6.303, 3.605, 15.643], [-1.618, 4.5, 15.342], [-2.294, 7.216, 17.027], [-3.59, 2.554, 17.082], [-5.207, -1.682, 17.024], [-5.9, 0.909, 18.84], [-0.937, 1.804, 18.833], [-4.259, 5.366, 18.826], [-3.183, 0.079, 20.594], [-6.208, 3.557, 20.724], [-1.69, 4.443, 20.647], [-2.154, 7.236, 22.317], [-3.702, 2.698, 23.158], [-5.264, -1.818, 22.281]]}, "structure_relaxed_in_r2scan": {"lattice_angstrom": [[-1.573, 8.172, 0.0], [-6.291, -5.448, 0.0], [-0.613, -0.953, 38.754]], "species": ["Te", "Te", "Te", "N", "La", "La", "La", "N", "N", "N", "N", "N", "N", "N", "Ga", "Ga", "Ga", "Ga", "Ga", "Ga", "Ga", "N", "N", "N", "N", "N", "N", "N", "Al", "Al", "Al", "Al", "Al", "Al", "Al", "N", "N", "N", "N", "N", "N", "N", "Ga", "Ga", "Ga", "Ga", "Ga", "Ga", "Ga", "N", "N", "N", "N", "N", "N", "N", "Al", "Al", "Al", "Al", "Al", "Al", "Al", "N", "N", "N", "N", "N", "N", "N", "Ga", "Ga", "Ga", "Ga", "Ga", "Ga", "Ga", "N", "N", "N", "N", "N", "N", "N", "Al", "Al", "Al", "Al", "Al", "Al", "Al", "N", "N", "N", "N", "N", "N", "N", "Ga", "Ga", "Ga", "Ga", "Ga", "Ga", "Ga", "Al", "Al", "N", "N", "N", "N", "N", "N", "N", "Al", "Al", "Al", "Al", "Al", "Ga", "Ga", "N", "N", "Ga", "Ga", "N", "N", "N", "La", "La", "N", "La", "Te", "Te", "Te", "La", "La", "La", "Te", "Te", "Te", "La", "La", "La", "Te", "Te", "Te", "La", "La", "La"], "cartesian_positions_angstrom": [[-5.584, 1.466, -14.472], [-2.213, -1.369, -14.478], [-6.352, -2.844, -14.487], [-3.148, 3.614, -13.447], [-5.37, 4.117, -12.437], [-2.452, 1.448, -12.44], [-1.605, 5.289, -12.441], [-1.573, 8.174, -10.674], [-4.704, 2.761, -10.534], [-1.612, 2.72, -10.538], [-3.119, 5.414, -10.537], [-6.364, -0.048, -10.531], [-4.64, -2.763, -10.533], [-3.149, 0.086, -10.532], [-4.718, -0.908, -10.01], [-6.272, -3.646, -9.957], [-6.314, 1.807, -9.958], [-1.567, -0.886, -9.958], [-4.661, 4.575, -9.712], [-1.571, 4.474, -9.71], [-3.204, 1.849, -9.715], [-6.297, -3.632, -7.924], [-6.29, 1.82, -7.924], [-1.569, -0.912, -7.924], [-4.718, -0.909, -7.935], [-1.575, 4.528, -7.807], [-4.706, 4.544, -7.808], [-3.154, 1.825, -7.809], [-1.573, 8.172, -7.365], [-4.74, -2.707, -7.344], [-6.263, 0.01, -7.344], [-3.15, -0.028, -7.346], [-3.136, 5.474, -7.285], [-1.556, 2.703, -7.285], [-4.745, 2.719, -7.286], [-4.724, -2.721, -5.429], [-6.285, 0.004, -5.429], [-3.145, -0.007, -5.43], [-4.726, 2.724, -5.397], [-0.0, -0.0, -5.442], [-1.569, 2.717, -5.396], [-3.142, 5.455, -5.396], [-6.284, -3.64, -4.767], [-1.564, 4.541, -4.768], [-4.718, -0.908, -4.773], [-6.301, 1.814, -4.768], [-1.57, -0.898, -4.768], [-3.149, 1.808, -4.769], [-4.723, 4.547, -4.768], [-6.291, -3.632, -2.798], [-1.573, 4.54, -2.798], [-4.718, -0.908, -2.798], [-6.291, 1.816, -2.798], [-1.573, -0.908, -2.798], [-3.145, 1.816, -2.798], [-4.718, 4.54, -2.798], [-4.718, -2.724, -2.226], [-6.291, 0.0, -2.226], [-3.145, 0.0, -2.226], [-4.718, 2.724, -2.226], [0.0, 0.0, -2.226], [-1.573, 2.724, -2.226], [-3.145, 5.448, -2.226], [-4.718, -2.724, -0.334], [-6.291, 0.0, -0.334], [-3.145, 0.0, -0.334], [-4.718, 2.724, -0.334], [0.0, 0.0, -0.334], [-1.573, 2.724, -0.334], [-3.145, 5.448, -0.334], [-6.291, -3.632, 0.334], [-1.573, 4.54, 0.334], [-4.718, -0.908, 0.334], [-6.291, 1.816, 0.334], [-1.573, -0.908, 0.334], [-3.145, 1.816, 0.334], [-4.718, 4.54, 0.334], [-6.291, -3.632, 2.3], [-1.573, 4.54, 2.3], [-4.718, -0.908, 2.3], [-6.291, 1.816, 2.3], [-1.573, -0.908, 2.3], [-3.145, 1.816, 2.3], [-4.718, 4.54, 2.3], [-4.718, -2.724, 2.872], [-6.291, 0.0, 2.872], [-3.145, 0.0, 2.872], [-4.718, 2.724, 2.872], [0.0, 0.0, 2.872], [-1.573, 2.724, 2.872], [-3.145, 5.448, 2.872], [-4.726, -2.734, 4.774], [-6.303, 0.004, 4.765], [-3.144, -0.002, 4.813], [-4.724, 2.742, 4.767], [0.011, 0.002, 4.768], [-1.556, 2.724, 4.769], [-3.146, 5.44, 4.768], [-6.29, -3.644, 5.463], [-1.575, 4.536, 5.444], [-4.758, -0.927, 5.389], [-6.284, 1.816, 5.439], [-1.532, -0.927, 5.396], [-3.145, 1.861, 5.383], [-4.721, 4.554, 5.453], [-6.295, -0.007, 8.021], [-3.143, 0.008, 7.551], [-4.724, -0.912, 7.389], [-1.555, -0.897, 7.39], [-3.15, 1.828, 7.362], [-6.283, 1.808, 7.388], [-6.292, -3.646, 7.432], [-4.718, 4.567, 7.413], [-1.581, 4.532, 7.398], [-4.712, 2.733, 7.994], [0.025, -0.033, 8.05], [-4.726, -2.708, 8.014], [-3.134, 5.472, 8.025], [-1.592, 2.71, 8.025], [-1.431, 4.588, 10.408], [-6.058, 1.523, 10.415], [-1.45, 8.07, 9.933], [-4.668, 2.781, 9.838], [-4.707, 4.603, 10.298], [-6.279, -3.72, 10.32], [-4.733, -2.674, 9.914], [-3.121, 5.502, 9.89], [-1.57, 2.647, 9.884], [-3.258, 2.179, 11.687], [-2.557, 7.054, 11.809], [-3.067, -0.047, 12.52], [-5.072, -1.086, 11.768], [-6.083, 1.023, 14.002], [-0.512, 1.984, 13.474], [-4.335, 4.824, 13.465], [-3.095, -0.033, 14.838], [-6.371, 3.602, 15.693], [-1.657, 4.403, 15.478], [-2.322, 7.177, 17.103], [-3.678, 2.53, 17.174], [-5.226, -1.714, 17.121], [-5.945, 0.887, 18.898], [-0.981, 1.741, 18.892], [-4.313, 5.371, 18.904], [-3.233, 0.065, 20.697], [-6.244, 3.535, 20.778], [-1.75, 4.398, 20.716], [-2.172, 7.219, 22.358], [-3.762, 2.66, 23.157], [-5.31, -1.85, 22.314]]}}], "notes_on_the_results": {"notes": ["at electron barriers under 0.21 eV the Fermi level is inside r²SCAN's own conduction band, whose electrons may hold the barrier up", "the search could add or remove atoms at the chemical potentials given, as if from a reservoir, and the interface energy includes what that gained; had the two crystals been their only source, with pure elements left over or the alloy's proportions shifted, the same cells would give 1.74 J/m², or less if those elements reacted in turn"]}, "run_times": ["structure search with the learned potential PET-MAD, 2 runs (150 to 151 atoms): 872 to 896 s each on 16 vCPUs (AMD EPYC).", "r²SCAN relaxation in our DFT code (150 atoms): 363 s on 16 vCPUs (Intel Xeon).", "r²SCAN single point in our DFT code (150 atoms): 1,140 s on 16 vCPUs (Intel Xeon)."]}